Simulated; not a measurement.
{"formula": "C14H15N3O4S", "space_group": "P-1", "property": "spin–orbit splittings at the band edges", "method": {"name": "r²SCAN with spin–orbit coupling", "program": "dft", "known_error": "In our tests on 11 semiconductors with no atom heavier than tellurium, r²SCAN's split-off energies were typically 5% under the measured ones (in Carrier and Wei, arXiv:cond-mat/0403409), while its gaps are usually too narrow, and its spin splittings have had only one test against measurement (Sakano et al., arXiv:1205.3005)."}, "notes": ["The bands, and so the gap, were made self-consistent with spin–orbit coupling, with no atom moved.", "The crystal has an inversion, which with time reversal keeps every level twofold, so no band's spins are split.", "Coordinates of k are in the reciprocal axes of the conventional cell."], "caution": "The crystal's structure or ground state is in some doubt; see the notes after the results.", "structure": {"cell": {"a": 7.323, "b": 8.962, "c": 11.201, "alpha": 73.97, "beta": 75.17, "gamma": 83.31}, "sites": [["C", "2i", 0.0628, 0.1253, 0.1003], ["C", "2i", 0.115, 0.2507, -0.0036], ["C", "2i", 0.1417, 0.9758, 0.1037], ["C", "2i", 0.2503, 0.1977, 0.4247], ["C", "2i", 0.2534, 0.2281, 0.8912], ["C", "2i", 0.2676, 0.7014, 0.4993], ["C", "2i", 0.2777, 0.9539, 0.9975], ["C", "2i", 0.289, 0.3012, 0.5896], ["C", "2i", 0.319, 0.371, 0.7834], ["C", "2i", 0.3337, 0.0792, 0.8925], ["C", "2i", 0.368, 0.5636, 0.2054], ["C", "2i", 0.3764, 0.119, 0.3287], ["C", "2i", 0.3904, 0.6651, 0.3811], ["C", "2i", 0.4173, 0.3354, 0.658], ["H", "2i", 0.0465, 0.3638, -0.0023], ["H", "2i", 0.0924, 0.8804, 0.1856], ["H", "2i", 0.1344, 0.6445, 0.525], ["H", "2i", 0.1437, 0.122, 0.4934], ["H", "2i", 0.1451, 0.6323, 0.333], ["H", "2i", 0.1796, 0.304, 0.3786], ["H", "2i", 0.1941, 0.4481, 0.7712], ["H", "2i", 0.2361, 0.8267, 0.4835], ["H", "2i", 0.29, 0.0785, 0.2786], ["H", "2i", 0.3389, 0.838, 0.996], ["H", "2i", 0.3358, 0.6666, 0.5787], ["H", "2i", 0.3871, 0.4959, 0.9021], ["H", "2i", 0.4407, 0.0606, 0.8104], ["H", "2i", 0.4554, 0.0194, 0.3766], ["H", "2i", 0.4768, 0.1992, 0.2583], ["O", "2i", 0.1172, 0.9545, 0.6938], ["O", "2i", 0.1173, 0.3268, 0.6192], ["O", "2i", 0.1703, 0.7204, 0.8033], ["O", "2i", 0.3725, 0.2374, 0.4935], ["N", "2i", 0.0848, 0.8479, 0.7915], ["N", "2i", 0.2891, 0.627, 0.306], ["N", "2i", 0.4443, 0.4534, 0.8242], ["S", "2i", 0.2304, 0.5041, 0.1302]], "relaxed_in": "r²SCAN+rVV10", "starting_structure": "a measured one from the Crystallography Open Database"}, "values": {"r²SCAN_gap_without_the_coupling_eV": 1.87, "r²SCAN_gap_with_the_coupling_eV": 1.87, "valence_top_at": "near k = (0.42, 0, 0.25)", "conduction_bottom_at": "zone-boundary point k = (0.5, 0, 0)", "valence_spin_splitting_meV": 0, "valence_spin_splitting_coefficient_α_eV_Å": 0, "conduction_spin_splitting_meV": 0, "conduction_spin_splitting_coefficient_α_eV_Å": 0}, "ground_state": {"method": "r²SCAN+rVV10", "program": "dft", "energy_above_hull_meV_per_atom": 277, "magnetic_order": "none"}, "notes_on_the_results": {"notes": ["Without the coupling, neither edge is a threefold level that lies clear of the other bands, so no split-off energy is given.", "The remaining notes are on the crystal's structure and ground state.", "Its volume ends 6% smaller than in the measured structure from which it began. The calculation leaves out thermal and zero-point expansion.", "In our tests on crystals of molecules, so narrow a gap in r²SCAN+rVV10 was typically 25 to 40% narrower than HSE06's, which may itself be too narrow."]}, "run_times": {"this_property": ["r²SCAN single point, 2 runs (74 atoms): 16 s (60 k-points) and 21 s (18 k-points) on 16 vCPUs.", "r²SCAN single point with band energies, 2 runs (74 atoms, 18 k-points): 23 s (bands at 82 k-points) and 41 s (bands at 39 k-points) on 16 vCPUs.", "r²SCAN+SOC single point with band energies (74 atoms, 18 k-points, with a search for the band edges over many further k-points): 31 s on 16 vCPUs (AMD EPYC).", "Together these used 35 vCPU-minutes."]}}